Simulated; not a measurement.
{"formula": "Mg3MnNi8", "space_group": "R3m", "property": "magnetic moments under pressure", "method": {"name": "r²SCAN, from cells of slightly less and more volume with the shape and atoms relaxed, at 0 K", "program": "dft", "known_error": "In our tests of r²SCAN on three strongly magnetic metals, the net moment's fall with pressure was within 12% of the measured one in two of them, but three times too small in YFe₂, and in 29 crystals whose d ln m/d ln V was 1 or more, another meta-GGA found no magnetic order in half, and typically differed by a factor of two in the rest."}, "notes": ["The remaining notes are on the crystal's structure and ground state.", "r²SCAN can give a metal moments that are too large, or that the real one lacks, and can choose the wrong order."], "caution": "The crystal's structure or ground state is in some doubt; see the notes after the results.", "values": {"log_moment_slope_with_log_volume": 0.76, "hydrostatic_bulk_modulus_GPa": 142}, "structure": {"cell": {"a": 4.749, "c": 23.268}, "sites": [["Mg", "3a", 0, 0, 0], ["Mg", "3a", 0, 0, 0.126], ["Mg", "3a", 0, 0, 0.5025], ["Mn", "3a", 0, 0, 0.6266], ["Ni", "3a", 0, 0, 0.3136], ["Ni", "3a", 0, 0, 0.8136], ["Ni", "9b", 0.1662, 0.8338, 0.8978], ["Ni", "9b", 0.1674, 0.8326, 0.3961]], "relaxed_in": "r²SCAN", "starting_structure": "a calculated one from the Alexandria database"}, "ground_state": {"method": "r²SCAN", "program": "dft", "energy_above_hull_meV_per_atom": 24, "magnetic_order": "ferromagnetic", "kind_of_order_is_decided_in_this_method": false}, "notes_on_the_results": {"notes": ["With 2% less and more volume (steps of 0.02 in ln V), and the shape and atoms relaxed, in the same magnetic order, the pressure changes by +2.97 and −2.71 GPa, which is a bulk modulus of 142 GPa. Each 1% of volume changes a by 0.33% and c by 0.34%.", "The integral of the spin density's size, which is 0.73 μB per atom, changes by −1.52% when squeezed and by +1.53% when stretched, so d ln m/d ln V is 0.76. The net moment changes by −0.103 and +0.102 μB per formula unit.", "The remaining notes are on the crystal's structure and ground state.", "The magnetic order is undecided, since the lowest states are too close to rank with confidence."]}, "run_times": {"this_property": ["r²SCAN relaxation in a fixed cell, 5 runs (12 atoms, 784 k-points, spin-polarised): from 51 s (1 step) to 2.0 min (3 steps) on 16 vCPUs (Intel Xeon), summing to 7.0 min."]}}